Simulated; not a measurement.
{"formula": "Sm2Be2GeO7", "space_group": "P-42_1m", "property": "electronic permittivity and Born charges", "method": {"name": "HSE06 perturbation theory, with the ions held, on the structure from r²SCAN", "program": "our DFT code", "known_error": "In our tests of HSE06 on 19 crystals without moments, the electronic permittivity was typically 2% from the measured one, and at worst 35% too low, but no tested crystal had 4f in the core."}, "notes": ["The indices and the reflectance, at normal incidence, hold well below the gap and above the vibrations, and the polarisability is by Clausius and Mossotti's relation. A single permittivity is a mean over directions, and the single index and the reflectance follow from the mean electronic permittivity. The principal indices are listed lowest first, and the birefringence is their spread.", "Tensors have x along a and y in the plane of a and b, and a Born tensor is that of the atom at its site's listed position, with a row for each direction of the field. An element's sites are numbered in the structure's order.", "The structure's stability wasn't tested in HSE06.", "The remaining notes are on the crystal's structure and ground state.", "Sm is calculated as trivalent, with its 4f electrons held in the core, so their moment and levels are left out. Its PAW file is pslibrary's, regenerated with an added f projector that was set by agreement with VASP.", "Sm's empty 4f level may really lie below the conduction band, and narrow the gap.", "The gap in r²SCAN is usually too narrow, unless a real 4f level lies inside it."], "caution": "Some of these results are doubtful; see the notes after them.", "structure": {"cell": {"a": 7.504, "c": 4.849}, "sites": [["Sm", "4e", 0.1589, 0.6589, 0.4955], ["Be", "4e", 0.3659, 0.8659, 0.0434], ["Ge", "2a", 0, 0, 0], ["O", "2c", 0, 0.5, 0.8239], ["O", "4e", 0.358, 0.858, 0.7183], ["O", "8f", 0.0789, 0.1724, 0.7911]], "relaxed_in": "r²SCAN", "starting_structure": "a measured one from the Crystallography Open Database"}, "values": {"electronic_permittivity": 3.46, "refractive_index": 1.86, "principal_refractive_indices": [1.832, 1.873, 1.873], "birefringence": 0.041, "reflectance_below_the_gap": 0.09, "electronic_polarisability_Å3_per_formula_unit": 14.7, "electronic_permittivity_tensor": [[3.51, 0, 0], [0, 3.51, 0], [0, 0, 3.36]], "born_charges_e": [{"site": "Sm", "mean": 3.82, "tensor": [[3.94, 0.39, -0.06], [0.39, 3.94, -0.06], [-0.28, -0.28, 3.57]]}, {"site": "Be", "mean": 1.82, "tensor": [[1.71, -0.05, -0.02], [-0.05, 1.71, -0.02], [0.15, 0.15, 2.05]]}, {"site": "Ge", "mean": 3.41, "tensor": [[3.44, 0.11, 0], [-0.11, 3.44, 0], [0, 0, 3.35]]}, {"site": "O1", "mean": -2.16, "tensor": [[-2.15, 0.06, 0], [0.06, -2.15, 0], [0, 0, -2.19]]}, {"site": "O2", "mean": -2.23, "tensor": [[-2.18, -0.25, -0.01], [-0.25, -2.18, -0.01], [-0.01, -0.01, -2.32]]}, {"site": "O3", "mean": -2.02, "tensor": [[-1.96, -0.2, 0.25], [-0.13, -2.16, 0.21], [0.23, 0.28, -1.94]]}]}, "ground_state": {"method": "r²SCAN", "program": "our DFT code", "energy_above_hull_meV_per_atom": 0, "magnetic_order_without_4f_moments": "none"}, "notes_on_the_results": {"notes": ["The field's k-mesh was a little too coarse. So HSE06's response is corrected by two thirds of the change that r²SCAN shows from that mesh to a converged one, since HSE06's electronic permittivity changed by about that share in our tests. Uncorrected, the mean electronic permittivity is 3.43."]}, "run_times": {"this_property": ["Our DFT code, HSE06 single point (24 atoms, 8 k-points): 30 s on 16 vCPUs (AMD EPYC).", "Our DFT code, HSE06 DFPT permittivity and Born charges with their ground state (24 atoms, 8 k-points): 4.7 min on 16 vCPUs (AMD EPYC).", "Our DFT code, r²SCAN DFPT permittivity and Born charges with their ground state (24 atoms, 8 k-points): 73 s on 4 vCPUs (AMD EPYC).", "Our DFT code, r²SCAN DFPT permittivity and Born charges with their ground state (24 atoms, 45 k-points, 96-point k-mesh for the field's response in a reduced basis): 2.0 min on 16 vCPUs (Intel Xeon).", "Together these used 2.0 vCPU-hours."]}}